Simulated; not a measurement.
{"formula": "VCoPd6", "space_group": "P4/mmm", "property": "electric field gradients and quadrupole couplings", "method": {"name": "r²SCAN", "program": "our DFT code", "known_error": "In our tests on 74 crystals, none a known magnet or with a U, 83 quadrupole couplings lay typically 10% from the measured ones, but small ones can be far off, and in four salts with nearly degenerate d orbitals Fe's Mössbauer splittings were mostly 1.6 to 3 times too large."}, "notes": ["The gradients are for atoms at rest. Vzz is the tensor's principal value of largest size. A coupling is the size of eQVzz/h, for the isotope's tabulated quadrupole moment Q (Stone, IAEA, INDC(NDS)-0833, 2021). A site's number counts its element's sites in the structure's order.", "The gradients are those of the magnetic state, whose order, uneven filling of the orbitals or slight distortion can give a site a gradient or an asymmetry that the structure's symmetry forbids. Where it makes a site's atoms differ, the largest is given. An NQR line leaves out the hyperfine field of that order, which would split it.", "The remaining notes are on the crystal's structure and ground state.", "r²SCAN puts the magnetic metals Cr, Fe and Co too low in energy beside many of their compounds, so one that has been made can seem unstable, most of all where that element is among its competing phases.", "r²SCAN can give a metal moments that are too large, or that the real one lacks, and can choose the wrong order."], "caution": "Some of these results are doubtful; see the notes after them.", "values": {"sites": {"V": {"Vzz_1e21_V_per_m2": 0.85, "asymmetry": 0.0, "Vzz_axis": "along c", "isotope": "51V", "quadrupole_coupling_size_MHz": 1.06, "highest_NQR_line_MHz": 0.228}, "Co": {"Vzz_1e21_V_per_m2": -4.72, "asymmetry": 0.0, "isotope": "59Co", "quadrupole_coupling_size_MHz": 47.9, "highest_NQR_line_MHz": 10.3}, "Pd1": {"Vzz_1e21_V_per_m2": -6.81, "asymmetry": 0.0, "isotope": "105Pd", "quadrupole_coupling_size_MHz": 109, "highest_NQR_line_MHz": 32.6}, "Pd2": {"Vzz_1e21_V_per_m2": -1.31, "asymmetry": 0.0, "isotope": "105Pd", "quadrupole_coupling_size_MHz": 20.8, "highest_NQR_line_MHz": 6.25}, "Pd3": {"Vzz_1e21_V_per_m2": -4.22, "asymmetry": 0.07, "isotope": "105Pd", "quadrupole_coupling_size_MHz": 67.3, "highest_NQR_line_MHz": 20.2}}}, "structure": {"cell": {"a": 3.861, "c": 7.715}, "sites": [["V", "1a", 0, 0, 0], ["Co", "1b", 0, 0, 0.5], ["Pd", "1c", 0.5, 0.5, 0], ["Pd", "1d", 0.5, 0.5, 0.5], ["Pd", "4i", 0, 0.5, 0.2472]], "relaxed_in": "r²SCAN", "starting_structure": "a calculated one from the Alexandria database"}, "ground_state": {"method": "r²SCAN", "program": "our DFT code", "energy_above_hull_meV_per_atom": 31, "magnetic_order": "antiferromagnetic"}, "notes_on_the_results": {"notes": ["At V, a coarser mesh of k-points changes the gradient by 6%.", "By Löwdin's projections, V's d orbitals hold 3.67 electrons, and dxy + dx²−y² − (dxz + dyz)/2 − dz² is +0.07, with z along the axis of Vzz. These counts move charge from anions to cations, so they compare only between sites with like neighbours, and to about 0.03 electron. A positive imbalance makes Vzz more positive, but uneven p orbitals, which aren't counted, often outweigh it.", "The gradient at Pd1, Pd2 and Pd3 is what is left of large parts that cancel. In our repeats of gradients over 0.3 × 10²¹ V/m² that passed our other checks, our DFT code's and VASP's sizes differed by over a quarter at 3 of 36 sites of Pd and 12 of 55 of Pt.", "At Co, Pd1, Pd2 and Pd3, a coarser mesh of k-points may change the gradient by up to a quarter, or by 0.04 × 10²¹ V/m² where it is small."]}, "run_times": {"this_property": ["Our DFT code, r²SCAN single point with electric field gradients, 2 runs (16 atoms, spin-polarised): 54 s (392 k-points) and 1.9 min (810 k-points) on 16 vCPUs (Intel Xeon).", "Our DFT code, r²SCAN single point (16 atoms, 400 k-points, spin-polarised): 79 s on 16 vCPUs (Intel Xeon).", "Together these used 66 vCPU-minutes."]}}